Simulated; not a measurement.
{"formula": "Y7Rh2S2", "space_group": "Imm2", "property": "electric field gradients and quadrupole couplings", "method": {"name": "r²SCAN", "program": "dft", "known_error": "In our tests on 74 crystals, 83 quadrupole couplings of various elements lay typically 10% from the measured ones, and within 25% four times in five, though small ones can be far off."}, "notes": ["The gradients are for atoms at rest. Vzz is the tensor's principal value of largest size. A coupling is the size of eQVzz/h, for the isotope's tabulated quadrupole moment Q (Stone, IAEA, INDC(NDS)-0833, 2021). A site's number counts its element's sites in the structure's order."], "caution": "Some of these results are doubtful; see the notes after them.", "structure": {"cell": {"a": 3.854, "b": 15.021, "c": 9.159}, "sites": [["Y", "2a", 0, 0, 0], ["Y", "4d", 0, 0.1193, 0.3953], ["Y", "4d", 0, 0.3178, 0.6084], ["Y", "4d", 0, 0.366, 0.2395], ["Rh", "4d", 0, 0.2418, 0.9127], ["S", "2a", 0, 0, 0.6422], ["S", "2b", 0, 0.5, 0.7435]], "relaxed_in": "r²SCAN", "starting_structure": "a guess, made by putting other elements into a structure that a learned potential had relaxed, and scaling its cell"}, "values": {"sites": {"Y1": {"Vzz_1e21_V_per_m2": 6.68, "asymmetry": 0.42}, "Y2": {"Vzz_1e21_V_per_m2": 5.13, "asymmetry": 0.44}, "Y3": {"Vzz_1e21_V_per_m2": 3.93, "asymmetry": 0.03}, "Y4": {"Vzz_1e21_V_per_m2": -0.73, "asymmetry": 0.44}, "Rh": {"Vzz_1e21_V_per_m2": -11.1, "asymmetry": 0.87}, "S1": {"Vzz_1e21_V_per_m2": 1.74, "asymmetry": 0.84, "Vzz_axis": "along c", "isotope": "33S", "quadrupole_coupling_size_MHz": 2.92, "highest_NQR_line_MHz": 1.62}, "S2": {"Vzz_1e21_V_per_m2": 0.61, "asymmetry": 0.84, "Vzz_axis": "along a", "isotope": "33S", "quadrupole_coupling_size_MHz": 1.02, "highest_NQR_line_MHz": 0.57}}}, "ground_state": {"method": "r²SCAN", "program": "dft", "energy_above_hull_meV_per_atom": 65, "magnetic_order": "none"}, "notes_on_the_results": {"notes": ["By Löwdin's projections, S1's p orbital along the axis of Vzz holds 1.58 electrons, and the two across it 1.61 each on average; S2's p orbital along the axis of Vzz holds 1.58 electrons, and the two across it 1.59 each on average. These counts move charge from anions to cations, so they compare only between sites with like neighbours, and to about 0.03 electron. In our tests an imbalance of under 0.2 electron followed the gradient poorly.", "At Y1, Y2, Y3, Y4 and Rh, a coarser mesh of k-points may change the gradient by up to a quarter, or by 0.04 × 10²¹ V/m² where it is small.", "Where the asymmetry is near 1, Vzz's sign and axis say little."]}, "run_times": {"this_property": ["r²SCAN single point with electric field gradients, 2 runs (11 atoms): 12 s (400 k-points) and 18 s (864 k-points) on 16 vCPUs (AMD EPYC).", "r²SCAN single point (11 atoms, 400 k-points): 18 s on 16 vCPUs (AMD EPYC).", "Together these used 13 vCPU-minutes."]}}